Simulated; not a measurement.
{"formula": "VWMo6", "space_group": "P4/mmm", "property": "plasma frequency and Fermi velocity", "method": {"name": "r²SCAN", "program": "Our DFT code and BoltzTraP2 26.3.1", "known_error": "In our tests on 28 metals, its plasma frequencies missed the measured ones by 13% in the median and were mostly too high, most of all in the magnets Fe and FeSn, at 1.7 and 2.6 times the measured."}, "notes": ["BoltzTraP2 interpolated the bands from 14364 irreducible k-points. The sums over the Fermi surface are at 300 K, without spin–orbit coupling. The plasma frequency is Drude's, unscreened. All electrons are taken to have one mean free path λ, which isn't calculated. Correlations that make electrons heavier are left out."], "structure": {"cell": {"a": 4.43, "c": 6.265}, "sites": [["V", "1a", 0, 0, 0], ["W", "1d", 0.5, 0.5, 0.5], ["Mo", "1b", 0, 0, 0.5], ["Mo", "1c", 0.5, 0.5, 0], ["Mo", "4i", 0, 0.5, 0.2474]], "relaxed_in": "r²SCAN", "starting_structure": "a calculated one from the Open Quantum Materials Database"}, "values": {"plasma_frequency_eV": 6.81, "rms_fermi_velocity_1e5_m_per_s": 7.57, "resistivity_times_mean_free_path_1e-16_ohm_m2": 8.75, "lowest_plasma_frequency_eV": 6.72, "highest_plasma_frequency_eV": 6.86, "resistivity_times_mean_free_path_along_best_axis_1e-16_ohm_m2": 8.66, "resistivity_times_mean_free_path_along_worst_axis_1e-16_ohm_m2": 8.92}, "ground_state": {"method": "r²SCAN", "program": "our DFT code", "energy_above_hull_meV_per_atom": 2, "magnetic_order": "none"}, "repeats": [{"of": "a sum over the Fermi surface", "report": ["Fermi surface at 300 K, on the structure that our DFT code relaxed, by BoltzTraP2 on VASP's bands in r²SCAN without spin–orbit coupling.", "The plasma frequency is 6.65 eV in the ab plane and 6.56 along c, with a root mean square of 6.62. The root-mean-square velocity is 7.35 × 10⁵ m/s. On its own k-mesh and at 300 K, this sum has 0.48 states per eV and atom at the Fermi level.", "With one mean free path for all electrons, the resistivity times that path is 9.14 × 10⁻¹⁶ Ω m² in the ab plane and 9.25 along c, with a harmonic mean of 9.18.", "Each run chooses its own uniform k-mesh, which here has 35,322 points, so part of any difference from another run may be the mesh's."], "run_times": {"this_calculation": ["BoltzTraP2, band interpolation and Boltzmann transport, 5 runs (8 atoms, 10 bands): from 12 s (72 irreducible k-points) to 61 s (2,640 irreducible k-points) on 4 vCPUs (Intel Xeon), summing to 2.0 min."]}}], "notes_on_the_results": {"notes": ["The plasma frequency is 6.86 eV in the ab plane and 6.72 along c, with a root mean square of 6.81. On their own k-mesh, these sums have 0.48 states per eV and atom at the Fermi level.", "The resistivity times λ is 8.66 × 10⁻¹⁶ Ω m² in the ab plane and 8.92 along c, with a harmonic mean of 8.75."]}, "run_times": {"this_property": ["Our DFT code, r²SCAN single point with band energies, 2 runs (8 atoms, 392 k-points): 14 s (bands at 72 k-points) and 16 s (bands at 168 k-points) on 4 vCPUs (AMD EPYC).", "Our DFT code, r²SCAN single point with band energies, 27 runs (8 atoms, 392 k-points): from 9 s (bands at 320 k-points) to 25 s (bands at 1,306 k-points) on 16 vCPUs (AMD EPYC), summing to 8.0 min.", "BoltzTraP2, band interpolation and Boltzmann transport, 5 runs (8 atoms, 10 bands): from 12 s (72 irreducible k-points) to 57 s (2,640 irreducible k-points) on 4 vCPUs (Intel Xeon), summing to 2.0 min.", "BoltzTraP2, band interpolation and Boltzmann transport, 2 runs (8 atoms, 10 bands): 4.9 min (7,200 irreducible k-points) and 19 min (14,364 irreducible k-points) on 32 vCPUs.", "Together these used 15 vCPU-hours."]}}